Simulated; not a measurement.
{"formula": "Hf2Zn", "space_group": "I4/mmm", "property": "Raman spectrum", "method": {"name": "harmonic modes at Γ, from force constants by perturbation theory in r²SCAN", "program": "The DFT code, with our own scripts for the modes and their symmetries", "known_error": "In our tests on 8 metals, half of 23 measured Raman lines were met within 2.1%, but three were 13 to 15% off."}, "notes": ["The lines' areas aren't calculated.", "The k-points can move a metal's low modes far: in our tests a denser mesh raised one by half in one metal, and made a large imaginary one real in another.", "The values leave out spin–orbit coupling."], "caution": "Some of these results are doubtful; see the notes after them.", "structure": {"cell": {"a": 3.234, "c": 11.2}, "sites": [["Hf", "4e", 0, 0, 0.3416], ["Zn", "2a", 0, 0, 0]], "relaxed_in": "r²SCAN", "starting_structure": "a calculated one from the Materials Project"}, "values": {"lines_allowed_by_symmetry": 2, "strongest_line_cm-1": null, "strongest_line_percent_of_area": null, "strongest_line_efficiency_1e-9_per_cm_per_sr": null, "total_efficiency_1e-9_per_cm_per_sr": null, "lines": [{"frequency_cm-1": 126, "symmetry": "Eg", "kinetic_energy_and_motion": "Hf 100%"}, {"frequency_cm-1": 159, "symmetry": "A1g", "kinetic_energy_and_motion": "Hf 100%"}], "optical_modes_by_where_symmetry_allows_them": {"Raman": "A1g + Eg", "infrared": "A2u + Eu"}}, "ground_state": {"method": "r²SCAN", "program": "dft", "energy_above_hull_meV_per_atom": 0, "magnetic_order": "none"}, "notes_on_the_results": {"notes": ["In r²SCAN the crystal has no gap, so any laser would be in resonance.", "A separate calculation of its harmonic spectrum, by frozen waves, found no imaginary mode at its own wavevectors."]}, "run_times": {"this_property": ["r²SCAN DFPT Γ-point phonons with their ground state (3 atoms, 3,200 k-points): 7.6 min on 16 vCPUs (AMD EPYC)."]}}